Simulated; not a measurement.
{"formula": "Mg2PtSi", "space_group": "P6_3/mmc", "property": "surface energy and work function", "of": {"face": "(1 0 -1 1)", "termination": "Mg, with MgSi at 0.57 Å beneath it as cut"}, "method": {"name": "r²SCAN on a slab", "program": "dft", "known_error": "In our r²SCAN tests, work functions were 0.2 eV too low on average and up to 0.7 (37 faces of 16 crystals), and five elements' mean surface energies within 21% of measurement; compounds' are untested."}, "notes": ["Those differ slightly, which adds to the error of any difference between the runs, and can by itself fail a check.", "The surface stress is rough: in our test on one face of a metal, it went from 0.8 to 1.9 N/m with the mesh and the thickness.", "The cut breaks 15.1 Mg–Pt (2.84 Å), 15.1 Mg–Si (2.84 Å), 12.6 Mg–Mg (2.82 to 2.86 Å) and 5.0 Pt–Si (2.47 Å) bonds per nm², for the two new faces together.", "The slab is bare and stoichiometric. A learned potential (PET-OMat) chose its cut and starting positions, from which r²SCAN relaxed it. A reconstruction may have been missed, and no other thickness was tried.", "The values leave out spin–orbit coupling."], "caution": "Some of these results are doubtful; see the notes after them.", "structure": {"cell": {"a": 4.274, "c": 8.521}, "sites": [["Mg", "4f", "1/3", "2/3", 0.5848], ["Pt", "2c", "1/3", "2/3", 0.25], ["Si", "2b", 0, 0, 0.25]], "relaxed_in": "r²SCAN", "starting_structure": "a measured one from the Crystallography Open Database", "slab": {"atoms": 32, "thickness_A": 13.6, "surface_cell": {"a": 4.27, "b": 9.53, "gamma": 77.0}}}, "values": {"surface_energy_J_per_m2": 1.07, "work_function_eV": 3.37, "tensile_surface_stress_averaged_over_directions_N_per_m": 2.0, "outer_atoms_move_out_from_slab_middle_A": {"Mg": 0.0}}, "ground_state": {"method": "r²SCAN", "program": "dft", "energy_above_hull_meV_per_atom": 0, "magnetic_order": "none"}, "notes_on_the_results": {"notes": ["Relaxing moves Mg atoms by up to 1.8 Å, so the values are of a face that has rearranged, and may no longer end as it was cut."]}, "run_times": {"this_property": ["The learned potential PET-OMat, first guess at the structure, which DFT may not use (8 atoms): 8 s on 4 vCPUs (Intel Xeon).", "The learned potential PET-OMat, screening and relaxations of candidate slabs, 3 runs (at most 112 atoms): from 52 s (1 face) to 7.5 min (13 faces) on 16 vCPUs (AMD EPYC), summing to 9.3 min.", "r²SCAN relaxation in a fixed cell, 4 runs (cell with vacuum, 5 steps): from 10 s (16 atoms, 81 k-points) to 43 s (32 atoms, 36 k-points) on 16 vCPUs (AMD EPYC), summing to 1.9 min.", "r²SCAN single point (16 atoms, 169 k-points, cell with vacuum): 23 s on 4 vCPUs (AMD EPYC).", "r²SCAN single point, 3 runs (8 atoms): from 14 s (1,352 k-points) to 77 s (1,560 k-points) on 4 vCPUs (AMD EPYC), summing to 2.3 min.", "r²SCAN single point, 3 runs (cell with vacuum): from 26 s (24 atoms, 91 k-points) to 48 s (32 atoms, 78 k-points) on 16 vCPUs (AMD EPYC), summing to 1.8 min.", "Together these used 3.7 vCPU-hours.", "These runs were for 4 cuts of its faces together."]}}